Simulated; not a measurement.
{"series": "H, at the vacancy that O216 leaves in a stack of amorphous Al₂O₃ on amorphous InGa₃Zn₂O₈, and in stacks made from the same glass, by the channel's share of In among In and Ga", "what_changes": "the channel's share of In among In and Ga, and with it the glass's own bonds and built-in field, as it rearranged when its cations were replaced. So a change between members is partly an accident of this small cell, and needn't have the sign of the mean over a film", "about": "These values are gathered from the members' own records, and the series may have further members that aren't given here. A pair of members is compared in the methods that have both. The methods disagree on it if two put it in opposite orders, each by more than any stated margin, and it's otherwise too close to tell if one is within that margin. Signs are counted likewise. A percentage is null where the mean size is within the margin. Agreement between methods doesn't show that they're right.", "quantities": [{"quantity": "the binding energy against the free atoms or radicals, in eV, with the Fermi level at mid-gap in the material that each member names"}, {"quantity": "the energy that passivation takes up, in eV, with atoms exchanged with their elements and the Fermi level at mid-gap in the material that each member names"}, {"quantity": "the level +3/+2 with the passivant, in eV over the valence edge of the material that each member names", "methods_and_checks": [{"for": ["25%: a vacancy of O, with amorphous InGa₃Zn₂O₈"], "about": "Plane-wave PAW DFT, with waves that fade out about a cutoff of 510 eV and end at 561, the one k-point (¼, ¼, ¼) and 0.01 eV of Gaussian smearing. The meta-GGA r²SCAN and the screened hybrid HSE06 each relaxed all the atoms, at a fixed lattice. The learned potential PET-MAD proposed the forms. Each defect is in its lowest held charge, and a group such as OH is whole unless a note says otherwise. A layer's band edges are calculated apart, in the same functional on a k-mesh, and lined up by the potential at its inner atoms. They are the bulk material's, and lack a thin layer's confinement, though a monolayer's are those of the lone sheet. A crystal's have r²SCAN's shift from spin–orbit coupling, which nothing else has, and a glass's lie in the tails of its bands. Against 10 measured activation energies of H₂'s reaction with dangling bonds and of the H's loss, with zero-point terms, HSE06 was 0.35 eV off on average (16% of their size). That missed our marks, but beat predicting no change between like cases. The others' mean misses were: HISS 0.36 eV (17%), r²SCAN 0.39 eV (18%). At the Si and Ge of a channel, its barriers counted from H₂ in the gas were on average 0.33 eV too low (21%), and its energies to free an H atom 0.48 eV too high (18%). Some of the measured barriers count from H₂ dissolved in the oxide, which could move that first error by 0.1 eV (6%) either way. Those are all in Si, SiGe, SiC or SiO₂, and no other material's, passivant's or step's energy was checked. r²SCAN's anharmonic X–H stretches were on average 2.6% from 12 measured ones, some of them on free surfaces. That failed our check, as it did no better between like cases than predicting no change. Against 10 measured levels of dangling bonds at Si and SiC under SiO₂, HSE06 was 0.58 eV off on average (28% of the gap). That failed our check, as it did no better between like cases than predicting no change. On Si its +1/0 levels were on average 0.31 eV too low (28%), and its 0/−1 levels 0.13 eV too high (12%). On SiC those of a C adatom over a second-layer C, which may not be the measured centre, were 2.01 eV too high (62%). Against 46 measured levels of main-group defects in bulk crystals, placed in the middle of such stacks' channels, HSE06 gave a value for 43, and was 0.13 eV off on average (7% of the gap). That missed our marks, but beat predicting no change between like cases. Against 24 measured levels of transition metals placed likewise, HSE06 was 0.18 eV off on average (13% of the gap). That passed our check. Against 9 measured levels in insulators, which are less surely assigned, HSE06 gave a value for 7, and was 0.54 eV off on average (8% of the insulator's calculated gap), mostly too low. That missed our marks, but beat predicting no change between like cases. Against 36 measured valence offsets at insulators, HSE06 was 0.73 eV off on average (36% of their size), mostly too low. That missed our marks, but beat predicting no change between like cases. HSE06's isotropic hyperfine couplings were a median of 22% from 9 measured ones. That missed our marks, but beat predicting no change between like cases."}, {"for": ["50%: a vacancy of O, with amorphous InGaZnO₄"], "about": "Plane-wave PAW DFT, with waves that fade out about a cutoff of 510 eV and end at 561, the one k-point (¼, ¼, ¼) and 0.01 eV of Gaussian smearing. The meta-GGA r²SCAN and the screened hybrid HSE06 each relaxed all the atoms, at a fixed lattice. The learned potential PET-MAD proposed the forms. Each defect is in its lowest held charge, and a group such as OH is whole unless a note says otherwise. A layer's band edges are calculated apart, in the same functional on a k-mesh, and lined up by the potential at its inner atoms. They are the bulk material's, and lack a thin layer's confinement, though a monolayer's are those of the lone sheet. A crystal's have r²SCAN's shift from spin–orbit coupling, which nothing else has, and a glass's lie in the tails of its bands. Against 10 measured activation energies of H₂'s reaction with dangling bonds and of the H's loss, with zero-point terms, HSE06 was 0.35 eV off on average (16% of their size). That missed our marks, but beat predicting no change between like cases. The others' mean misses were: HISS 0.36 eV (17%), r²SCAN 0.39 eV (18%). At the Si and Ge of a channel, its barriers counted from H₂ in the gas were on average 0.33 eV too low (21%), and its energies to free an H atom 0.48 eV too high (18%). Some of the measured barriers count from H₂ dissolved in the oxide, which could move that first error by 0.1 eV (6%) either way. Those are all in Si, SiGe, SiC or SiO₂, and no other material's, passivant's or step's energy was checked. r²SCAN's anharmonic X–H stretches were on average 2.6% from 12 measured ones, some of them on free surfaces. That failed our check, as it did no better between like cases than predicting no change. Against 10 measured levels of dangling bonds at Si and SiC under SiO₂, HSE06 was 0.58 eV off on average (28% of the gap). That failed our check, as it did no better between like cases than predicting no change. On Si its +1/0 levels were on average 0.31 eV too low (28%), and its 0/−1 levels 0.13 eV too high (12%). On SiC those of a C adatom over a second-layer C, which may not be the measured centre, were 2.01 eV too high (62%). Against 46 measured levels of main-group defects in bulk crystals, placed in the middle of such stacks' channels, HSE06 gave a value for 43, and was 0.13 eV off on average (7% of the gap). That missed our marks, but beat predicting no change between like cases. Against 24 measured levels of transition metals placed likewise, HSE06 was 0.18 eV off on average (13% of the gap). That passed our check. Against 9 measured levels in insulators, which are less surely assigned, HSE06 gave a value for 7, and was 0.54 eV off on average (8% of the insulator's calculated gap), mostly too low. That missed our marks, but beat predicting no change between like cases. Against 36 measured valence offsets at insulators, HSE06 was 0.73 eV off on average (36% of their size), mostly too low. That missed our marks, but beat predicting no change between like cases. HSE06's isotropic hyperfine couplings were a median of 22% from 9 measured ones. That missed our marks, but beat predicting no change between like cases. For amorphous Al₂O₃ on amorphous InGaZnO₄, the HSE06 barrier for holes from amorphous InGaZnO₄ into amorphous Al₂O₃, as a mean over its interfaces, is 1.21 eV (127%) under one laboratory's measurement, and has the opposite sign, so which side's band edge is the higher is probably wrong here."}], "members": [{"member": "25%: a vacancy of O, with amorphous InGa₃Zn₂O₈", "note": "In HSE06 these two charges are never the lowest together. In HSE06's charge +3 the passivant has left the vacancy's neighbours, and bonds only to O112. That charge's energies and levels are those of the open vacancy with the passivant beside it. In HSE06's charge +2 the passivant has left the vacancy's neighbours, and bonds only to O112. That charge's energies and levels are those of the open vacancy with the passivant beside it. In HSE06's charge +1 the passivant has left the vacancy's neighbours, and bonds only to O112. That charge's energies and levels are those of the open vacancy with the passivant beside it. Bare: In charge +2 the atoms ended in different forms in HSE06 and r²SCAN, so part of their difference is one of structure. Bare: In HSE06's charge +2 the stack has rebonded well beyond the defect, and an atom over 5 Å away has moved by over 1 Å. Its energy and levels include that rearrangement. With the passivant: In charge +2 the atoms ended in different forms in HSE06 and r²SCAN, so part of their difference is one of structure. With the passivant: In HSE06's charge +3 the stack has rebonded well beyond the defect, and an atom over 5 Å away has moved by over 1 Å. Its energy and levels include that rearrangement.", "HSE06": 3.74, "HISS": 4.43, "TASK": 2.66, "r²SCAN": 2.56}, {"member": "50%: a vacancy of O, with amorphous InGaZnO₄", "note": "In HSE06 these two charges are never the lowest together. In HSE06's charge +3 the passivant has left the vacancy's neighbours, and bonds only to O266. That charge's energies and levels are those of the open vacancy with the passivant beside it. In HSE06's charge +2 the passivant has left the vacancy's neighbours, and bonds only to O106. That charge's energies and levels are those of the open vacancy with the passivant beside it. Bare: In r²SCAN charge +2 lies 0.15 eV lower, by its relaxation alone, once the defect has moved to a site nearby, which isn't counted here.", "HSE06": 3.34, "HISS": 4.12, "TASK": 2.28, "r²SCAN": 2.3}], "agreement": {"margin": 0.05, "HISS against HSE06": {"on_each_member's_sign": {"agree": 2, "disagree": 0}, "on_each_pair's_order": {"agree": 1, "disagree": 0}, "mean_difference": 0.735, "mean_absolute_difference_as_percent_of_the_mean_size": 20.8, "mean_absolute_difference_in_changes_between_members_as_percent_of_their_mean_size": 22.5}, "TASK against HSE06": {"on_each_member's_sign": {"agree": 2, "disagree": 0}, "on_each_pair's_order": {"agree": 1, "disagree": 0}, "mean_difference": -1.07, "mean_absolute_difference_as_percent_of_the_mean_size": 30.2, "mean_absolute_difference_in_changes_between_members_as_percent_of_their_mean_size": 5.0}, "r²SCAN against HSE06": {"on_each_member's_sign": {"agree": 2, "disagree": 0}, "on_each_pair's_order": {"agree": 1, "disagree": 0}, "mean_difference": -1.11, "mean_absolute_difference_as_percent_of_the_mean_size": 31.4, "mean_absolute_difference_in_changes_between_members_as_percent_of_their_mean_size": 35.0}}}, {"quantity": "the level +3/+1 with the passivant, in eV over the valence edge of the material that each member names", "methods_and_checks": [{"for": ["25%: a vacancy of O, with amorphous InGa₃Zn₂O₈", "75%: a vacancy of O, with amorphous In₃GaZn₂O₈"], "about": "Plane-wave PAW DFT, with waves that fade out about a cutoff of 510 eV and end at 561, the one k-point (¼, ¼, ¼) and 0.01 eV of Gaussian smearing. The meta-GGA r²SCAN and the screened hybrid HSE06 each relaxed all the atoms, at a fixed lattice. The learned potential PET-MAD proposed the forms. Each defect is in its lowest held charge, and a group such as OH is whole unless a note says otherwise. A layer's band edges are calculated apart, in the same functional on a k-mesh, and lined up by the potential at its inner atoms. They are the bulk material's, and lack a thin layer's confinement, though a monolayer's are those of the lone sheet. A crystal's have r²SCAN's shift from spin–orbit coupling, which nothing else has, and a glass's lie in the tails of its bands. Against 10 measured activation energies of H₂'s reaction with dangling bonds and of the H's loss, with zero-point terms, HSE06 was 0.35 eV off on average (16% of their size). That missed our marks, but beat predicting no change between like cases. The others' mean misses were: HISS 0.36 eV (17%), r²SCAN 0.39 eV (18%). At the Si and Ge of a channel, its barriers counted from H₂ in the gas were on average 0.33 eV too low (21%), and its energies to free an H atom 0.48 eV too high (18%). Some of the measured barriers count from H₂ dissolved in the oxide, which could move that first error by 0.1 eV (6%) either way. Those are all in Si, SiGe, SiC or SiO₂, and no other material's, passivant's or step's energy was checked. r²SCAN's anharmonic X–H stretches were on average 2.6% from 12 measured ones, some of them on free surfaces. That failed our check, as it did no better between like cases than predicting no change. Against 10 measured levels of dangling bonds at Si and SiC under SiO₂, HSE06 was 0.58 eV off on average (28% of the gap). That failed our check, as it did no better between like cases than predicting no change. On Si its +1/0 levels were on average 0.31 eV too low (28%), and its 0/−1 levels 0.13 eV too high (12%). On SiC those of a C adatom over a second-layer C, which may not be the measured centre, were 2.01 eV too high (62%). Against 46 measured levels of main-group defects in bulk crystals, placed in the middle of such stacks' channels, HSE06 gave a value for 43, and was 0.13 eV off on average (7% of the gap). That missed our marks, but beat predicting no change between like cases. Against 24 measured levels of transition metals placed likewise, HSE06 was 0.18 eV off on average (13% of the gap). That passed our check. Against 9 measured levels in insulators, which are less surely assigned, HSE06 gave a value for 7, and was 0.54 eV off on average (8% of the insulator's calculated gap), mostly too low. That missed our marks, but beat predicting no change between like cases. Against 36 measured valence offsets at insulators, HSE06 was 0.73 eV off on average (36% of their size), mostly too low. That missed our marks, but beat predicting no change between like cases. HSE06's isotropic hyperfine couplings were a median of 22% from 9 measured ones. That missed our marks, but beat predicting no change between like cases."}, {"for": ["50%: a vacancy of O, with amorphous InGaZnO₄"], "about": "Plane-wave PAW DFT, with waves that fade out about a cutoff of 510 eV and end at 561, the one k-point (¼, ¼, ¼) and 0.01 eV of Gaussian smearing. The meta-GGA r²SCAN and the screened hybrid HSE06 each relaxed all the atoms, at a fixed lattice. The learned potential PET-MAD proposed the forms. Each defect is in its lowest held charge, and a group such as OH is whole unless a note says otherwise. A layer's band edges are calculated apart, in the same functional on a k-mesh, and lined up by the potential at its inner atoms. They are the bulk material's, and lack a thin layer's confinement, though a monolayer's are those of the lone sheet. A crystal's have r²SCAN's shift from spin–orbit coupling, which nothing else has, and a glass's lie in the tails of its bands. Against 10 measured activation energies of H₂'s reaction with dangling bonds and of the H's loss, with zero-point terms, HSE06 was 0.35 eV off on average (16% of their size). That missed our marks, but beat predicting no change between like cases. The others' mean misses were: HISS 0.36 eV (17%), r²SCAN 0.39 eV (18%). At the Si and Ge of a channel, its barriers counted from H₂ in the gas were on average 0.33 eV too low (21%), and its energies to free an H atom 0.48 eV too high (18%). Some of the measured barriers count from H₂ dissolved in the oxide, which could move that first error by 0.1 eV (6%) either way. Those are all in Si, SiGe, SiC or SiO₂, and no other material's, passivant's or step's energy was checked. r²SCAN's anharmonic X–H stretches were on average 2.6% from 12 measured ones, some of them on free surfaces. That failed our check, as it did no better between like cases than predicting no change. Against 10 measured levels of dangling bonds at Si and SiC under SiO₂, HSE06 was 0.58 eV off on average (28% of the gap). That failed our check, as it did no better between like cases than predicting no change. On Si its +1/0 levels were on average 0.31 eV too low (28%), and its 0/−1 levels 0.13 eV too high (12%). On SiC those of a C adatom over a second-layer C, which may not be the measured centre, were 2.01 eV too high (62%). Against 46 measured levels of main-group defects in bulk crystals, placed in the middle of such stacks' channels, HSE06 gave a value for 43, and was 0.13 eV off on average (7% of the gap). That missed our marks, but beat predicting no change between like cases. Against 24 measured levels of transition metals placed likewise, HSE06 was 0.18 eV off on average (13% of the gap). That passed our check. Against 9 measured levels in insulators, which are less surely assigned, HSE06 gave a value for 7, and was 0.54 eV off on average (8% of the insulator's calculated gap), mostly too low. That missed our marks, but beat predicting no change between like cases. Against 36 measured valence offsets at insulators, HSE06 was 0.73 eV off on average (36% of their size), mostly too low. That missed our marks, but beat predicting no change between like cases. HSE06's isotropic hyperfine couplings were a median of 22% from 9 measured ones. That missed our marks, but beat predicting no change between like cases. For amorphous Al₂O₃ on amorphous InGaZnO₄, the HSE06 barrier for holes from amorphous InGaZnO₄ into amorphous Al₂O₃, as a mean over its interfaces, is 1.21 eV (127%) under one laboratory's measurement, and has the opposite sign, so which side's band edge is the higher is probably wrong here."}], "members": [{"member": "25%: a vacancy of O, with amorphous InGa₃Zn₂O₈", "note": "In HSE06's charge +3 the passivant has left the vacancy's neighbours, and bonds only to O112. That charge's energies and levels are those of the open vacancy with the passivant beside it. In HSE06's charge +2 the passivant has left the vacancy's neighbours, and bonds only to O112. That charge's energies and levels are those of the open vacancy with the passivant beside it. In HSE06's charge +1 the passivant has left the vacancy's neighbours, and bonds only to O112. That charge's energies and levels are those of the open vacancy with the passivant beside it. Bare: In charge +2 the atoms ended in different forms in HSE06 and r²SCAN, so part of their difference is one of structure. Bare: In HSE06's charge +2 the stack has rebonded well beyond the defect, and an atom over 5 Å away has moved by over 1 Å. Its energy and levels include that rearrangement. With the passivant: In charge +2 the atoms ended in different forms in HSE06 and r²SCAN, so part of their difference is one of structure. With the passivant: In HSE06's charge +3 the stack has rebonded well beyond the defect, and an atom over 5 Å away has moved by over 1 Å. Its energy and levels include that rearrangement.", "HSE06": 2.7, "HISS": 3.35, "TASK": 1.71, "r²SCAN": 1.7}, {"member": "50%: a vacancy of O, with amorphous InGaZnO₄", "note": "In HSE06's charge +3 the passivant has left the vacancy's neighbours, and bonds only to O266. That charge's energies and levels are those of the open vacancy with the passivant beside it. In HSE06's charge +2 the passivant has left the vacancy's neighbours, and bonds only to O106. That charge's energies and levels are those of the open vacancy with the passivant beside it. Bare: In r²SCAN charge +2 lies 0.15 eV lower, by its relaxation alone, once the defect has moved to a site nearby, which isn't counted here.", "HSE06": 2.32, "HISS": 2.89, "TASK": 1.25, "r²SCAN": 1.35}, {"member": "75%: a vacancy of O, with amorphous In₃GaZn₂O₈", "note": "In HSE06's charge +3 the passivant has left the vacancy's neighbours, and bonds only to O112. That charge's energies and levels are those of the open vacancy with the passivant beside it. With the passivant: In charge +3 the atoms ended in different forms in HSE06 and r²SCAN, so part of their difference is one of structure.", "HSE06": 2.58, "HISS": 3.2, "TASK": 1.28, "r²SCAN": 1.53}], "agreement": {"margin": 0.05, "HISS against HSE06": {"on_each_member's_sign": {"agree": 3, "disagree": 0}, "on_each_pair's_order": {"agree": 3, "disagree": 0}, "mean_difference": 0.613, "mean_absolute_difference_as_percent_of_the_mean_size": 24.2, "mean_absolute_difference_in_changes_between_members_as_percent_of_their_mean_size": 21.1}, "TASK against HSE06": {"on_each_member's_sign": {"agree": 3, "disagree": 0}, "on_each_pair's_order": {"agree": 2, "disagree": 0, "too_close_to_tell": 1}, "mean_difference": -1.12, "mean_absolute_difference_as_percent_of_the_mean_size": 44.2, "mean_absolute_difference_in_changes_between_members_as_percent_of_their_mean_size": 81.6}, "r²SCAN against HSE06": {"on_each_member's_sign": {"agree": 3, "disagree": 0}, "on_each_pair's_order": {"agree": 3, "disagree": 0}, "mean_difference": -1.01, "mean_absolute_difference_as_percent_of_the_mean_size": 39.7, "mean_absolute_difference_in_changes_between_members_as_percent_of_their_mean_size": 21.1}}}, {"quantity": "the level +2/+1 with the passivant, in eV over the valence edge of the material that each member names", "methods_and_checks": [{"for": ["25%: a vacancy of O, with amorphous InGa₃Zn₂O₈"], "about": "Plane-wave PAW DFT, with waves that fade out about a cutoff of 510 eV and end at 561, the one k-point (¼, ¼, ¼) and 0.01 eV of Gaussian smearing. The meta-GGA r²SCAN and the screened hybrid HSE06 each relaxed all the atoms, at a fixed lattice. The learned potential PET-MAD proposed the forms. Each defect is in its lowest held charge, and a group such as OH is whole unless a note says otherwise. A layer's band edges are calculated apart, in the same functional on a k-mesh, and lined up by the potential at its inner atoms. They are the bulk material's, and lack a thin layer's confinement, though a monolayer's are those of the lone sheet. A crystal's have r²SCAN's shift from spin–orbit coupling, which nothing else has, and a glass's lie in the tails of its bands. Against 10 measured activation energies of H₂'s reaction with dangling bonds and of the H's loss, with zero-point terms, HSE06 was 0.35 eV off on average (16% of their size). That missed our marks, but beat predicting no change between like cases. The others' mean misses were: HISS 0.36 eV (17%), r²SCAN 0.39 eV (18%). At the Si and Ge of a channel, its barriers counted from H₂ in the gas were on average 0.33 eV too low (21%), and its energies to free an H atom 0.48 eV too high (18%). Some of the measured barriers count from H₂ dissolved in the oxide, which could move that first error by 0.1 eV (6%) either way. Those are all in Si, SiGe, SiC or SiO₂, and no other material's, passivant's or step's energy was checked. r²SCAN's anharmonic X–H stretches were on average 2.6% from 12 measured ones, some of them on free surfaces. That failed our check, as it did no better between like cases than predicting no change. Against 10 measured levels of dangling bonds at Si and SiC under SiO₂, HSE06 was 0.58 eV off on average (28% of the gap). That failed our check, as it did no better between like cases than predicting no change. On Si its +1/0 levels were on average 0.31 eV too low (28%), and its 0/−1 levels 0.13 eV too high (12%). On SiC those of a C adatom over a second-layer C, which may not be the measured centre, were 2.01 eV too high (62%). Against 46 measured levels of main-group defects in bulk crystals, placed in the middle of such stacks' channels, HSE06 gave a value for 43, and was 0.13 eV off on average (7% of the gap). That missed our marks, but beat predicting no change between like cases. Against 24 measured levels of transition metals placed likewise, HSE06 was 0.18 eV off on average (13% of the gap). That passed our check. Against 9 measured levels in insulators, which are less surely assigned, HSE06 gave a value for 7, and was 0.54 eV off on average (8% of the insulator's calculated gap), mostly too low. That missed our marks, but beat predicting no change between like cases. Against 36 measured valence offsets at insulators, HSE06 was 0.73 eV off on average (36% of their size), mostly too low. That missed our marks, but beat predicting no change between like cases. HSE06's isotropic hyperfine couplings were a median of 22% from 9 measured ones. That missed our marks, but beat predicting no change between like cases."}, {"for": ["50%: a vacancy of O, with amorphous InGaZnO₄"], "about": "Plane-wave PAW DFT, with waves that fade out about a cutoff of 510 eV and end at 561, the one k-point (¼, ¼, ¼) and 0.01 eV of Gaussian smearing. The meta-GGA r²SCAN and the screened hybrid HSE06 each relaxed all the atoms, at a fixed lattice. The learned potential PET-MAD proposed the forms. Each defect is in its lowest held charge, and a group such as OH is whole unless a note says otherwise. A layer's band edges are calculated apart, in the same functional on a k-mesh, and lined up by the potential at its inner atoms. They are the bulk material's, and lack a thin layer's confinement, though a monolayer's are those of the lone sheet. A crystal's have r²SCAN's shift from spin–orbit coupling, which nothing else has, and a glass's lie in the tails of its bands. Against 10 measured activation energies of H₂'s reaction with dangling bonds and of the H's loss, with zero-point terms, HSE06 was 0.35 eV off on average (16% of their size). That missed our marks, but beat predicting no change between like cases. The others' mean misses were: HISS 0.36 eV (17%), r²SCAN 0.39 eV (18%). At the Si and Ge of a channel, its barriers counted from H₂ in the gas were on average 0.33 eV too low (21%), and its energies to free an H atom 0.48 eV too high (18%). Some of the measured barriers count from H₂ dissolved in the oxide, which could move that first error by 0.1 eV (6%) either way. Those are all in Si, SiGe, SiC or SiO₂, and no other material's, passivant's or step's energy was checked. r²SCAN's anharmonic X–H stretches were on average 2.6% from 12 measured ones, some of them on free surfaces. That failed our check, as it did no better between like cases than predicting no change. Against 10 measured levels of dangling bonds at Si and SiC under SiO₂, HSE06 was 0.58 eV off on average (28% of the gap). That failed our check, as it did no better between like cases than predicting no change. On Si its +1/0 levels were on average 0.31 eV too low (28%), and its 0/−1 levels 0.13 eV too high (12%). On SiC those of a C adatom over a second-layer C, which may not be the measured centre, were 2.01 eV too high (62%). Against 46 measured levels of main-group defects in bulk crystals, placed in the middle of such stacks' channels, HSE06 gave a value for 43, and was 0.13 eV off on average (7% of the gap). That missed our marks, but beat predicting no change between like cases. Against 24 measured levels of transition metals placed likewise, HSE06 was 0.18 eV off on average (13% of the gap). That passed our check. Against 9 measured levels in insulators, which are less surely assigned, HSE06 gave a value for 7, and was 0.54 eV off on average (8% of the insulator's calculated gap), mostly too low. That missed our marks, but beat predicting no change between like cases. Against 36 measured valence offsets at insulators, HSE06 was 0.73 eV off on average (36% of their size), mostly too low. That missed our marks, but beat predicting no change between like cases. HSE06's isotropic hyperfine couplings were a median of 22% from 9 measured ones. That missed our marks, but beat predicting no change between like cases. For amorphous Al₂O₃ on amorphous InGaZnO₄, the HSE06 barrier for holes from amorphous InGaZnO₄ into amorphous Al₂O₃, as a mean over its interfaces, is 1.21 eV (127%) under one laboratory's measurement, and has the opposite sign, so which side's band edge is the higher is probably wrong here."}], "members": [{"member": "25%: a vacancy of O, with amorphous InGa₃Zn₂O₈", "note": "In HSE06 these two charges are never the lowest together. In HSE06's charge +3 the passivant has left the vacancy's neighbours, and bonds only to O112. That charge's energies and levels are those of the open vacancy with the passivant beside it. In HSE06's charge +2 the passivant has left the vacancy's neighbours, and bonds only to O112. That charge's energies and levels are those of the open vacancy with the passivant beside it. In HSE06's charge +1 the passivant has left the vacancy's neighbours, and bonds only to O112. That charge's energies and levels are those of the open vacancy with the passivant beside it. Bare: In charge +2 the atoms ended in different forms in HSE06 and r²SCAN, so part of their difference is one of structure. Bare: In HSE06's charge +2 the stack has rebonded well beyond the defect, and an atom over 5 Å away has moved by over 1 Å. Its energy and levels include that rearrangement. With the passivant: In charge +2 the atoms ended in different forms in HSE06 and r²SCAN, so part of their difference is one of structure. With the passivant: In HSE06's charge +3 the stack has rebonded well beyond the defect, and an atom over 5 Å away has moved by over 1 Å. Its energy and levels include that rearrangement.", "HSE06": 1.66, "HISS": 2.27, "TASK": 0.75, "r²SCAN": 0.84}, {"member": "50%: a vacancy of O, with amorphous InGaZnO₄", "note": "In HSE06 these two charges are never the lowest together. In HSE06's charge +3 the passivant has left the vacancy's neighbours, and bonds only to O266. That charge's energies and levels are those of the open vacancy with the passivant beside it. In HSE06's charge +2 the passivant has left the vacancy's neighbours, and bonds only to O106. That charge's energies and levels are those of the open vacancy with the passivant beside it. Bare: In r²SCAN charge +2 lies 0.15 eV lower, by its relaxation alone, once the defect has moved to a site nearby, which isn't counted here.", "HSE06": 1.29, "HISS": 1.67, "TASK": 0.22, "r²SCAN": 0.39}], "agreement": {"margin": 0.05, "HISS against HSE06": {"on_each_member's_sign": {"agree": 2, "disagree": 0}, "on_each_pair's_order": {"agree": 1, "disagree": 0}, "mean_difference": 0.495, "mean_absolute_difference_as_percent_of_the_mean_size": 33.6, "mean_absolute_difference_in_changes_between_members_as_percent_of_their_mean_size": 62.2}, "TASK against HSE06": {"on_each_member's_sign": {"agree": 2, "disagree": 0}, "on_each_pair's_order": {"agree": 1, "disagree": 0}, "mean_difference": -0.99, "mean_absolute_difference_as_percent_of_the_mean_size": 67.1, "mean_absolute_difference_in_changes_between_members_as_percent_of_their_mean_size": 43.2}, "r²SCAN against HSE06": {"on_each_member's_sign": {"agree": 2, "disagree": 0}, "on_each_pair's_order": {"agree": 1, "disagree": 0}, "mean_difference": -0.86, "mean_absolute_difference_as_percent_of_the_mean_size": 58.3, "mean_absolute_difference_in_changes_between_members_as_percent_of_their_mean_size": 21.6}}}]}